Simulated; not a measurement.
{"formula": "Cs3SnGe2Br9", "space_group": "P-3m1", "property": "electric field gradients and quadrupole couplings", "method": {"name": "r²SCAN+rVV10", "program": "dft", "known_error": "In our tests on 74 crystals, 83 quadrupole couplings of various elements lay typically 10% from the measured ones, and within 25% four times in five, though small ones can be far off."}, "notes": ["The gradients are for atoms at rest. Vzz is the tensor's principal value of largest size. A coupling is the size of eQVzz/h, for the isotope's tabulated quadrupole moment Q (Stone, IAEA, INDC(NDS)-0833, 2021). A site's number counts its element's sites in the structure's order.", "Spin–orbit coupling is left out, which can move the gradients at and beside Sn. In our tests it moved some heavy elements' by next to nothing, and Bi's in Bi₂Se₃ by over half.", "The remaining notes are on the crystal's structure and ground state.", "With spin–orbit coupling a gap in r²SCAN+rVV10 is usually too narrow, so it needn't be nearer the real one than the gap without."], "caution": "The crystal's structure or ground state is in some doubt; see the notes after the results.", "values": {"sites": {"Cs1": {"Vzz_1e21_V_per_m2": 0.42, "asymmetry": 0.0, "isotope": "133Cs", "quadrupole_coupling_size_MHz": 0.035, "highest_NQR_line_MHz": 0.008}, "Cs2": {"Vzz_1e21_V_per_m2": -0.169, "asymmetry": 0.0, "isotope": "133Cs", "quadrupole_coupling_size_MHz": 0.014, "highest_NQR_line_MHz": 0.003}, "Sn": {"Vzz_1e21_V_per_m2": -0.165, "asymmetry": 0.0}, "Ge": {"Vzz_1e21_V_per_m2": -0.038, "asymmetry": 0.0, "isotope": "73Ge", "quadrupole_coupling_size_MHz": 0.18, "highest_NQR_line_MHz": 0.03}, "Br1": {"Vzz_1e21_V_per_m2": 28.9, "asymmetry": 0.01, "Vzz_axis": "towards a neighbouring Ge", "isotope": "79Br", "quadrupole_coupling_size_MHz": 215, "highest_NQR_line_MHz": 108}, "Br2": {"Vzz_1e21_V_per_m2": 27.1, "asymmetry": 0.0, "Vzz_axis": "along its bonds to Ge and Sn", "isotope": "79Br", "quadrupole_coupling_size_MHz": 202, "highest_NQR_line_MHz": 101}}}, "structure": {"cell": {"a": 7.894, "c": 9.674}, "sites": [["Cs", "1a", 0, 0, 0], ["Cs", "2d", "1/3", "2/3", 0.33], ["Sn", "1b", 0, 0, 0.5], ["Ge", "2d", "1/3", "2/3", 0.8399], ["Br", "3e", 0.5, 0, 0], ["Br", "6i", 0.1713, 0.8287, 0.673]], "relaxed_in": "r²SCAN+rVV10", "starting_structure": "a calculated one from the Alexandria database"}, "ground_state": {"method": "r²SCAN+rVV10", "program": "dft", "energy_above_hull_meV_per_atom": 16, "magnetic_order": "none"}, "notes_on_the_results": {"notes": ["By Löwdin's projections, Br1's p orbital along the axis of Vzz holds 1.58 electrons, and the two across it 1.88 each on average; Br2's p orbital along the axis of Vzz holds 1.59 electrons, and the two across it 1.88 each on average. These counts move charge from anions to cations, so they compare only between sites with like neighbours, and to about 0.03 electron. In our tests such counts followed large changes of a gradient, but not always those of about 10%.", "The remaining notes are on the crystal's structure and ground state.", "At its size, the gap in r²SCAN+rVV10 is typically 20 to 40% too narrow, by our tests, and can be under half the real one."]}, "run_times": {"this_property": ["r²SCAN+rVV10 single point with electric field gradients (15 atoms, 100 k-points): 39 s on 4 vCPUs (Intel Xeon).", "r²SCAN+rVV10 single point (15 atoms, 100 k-points): 48 s on 4 vCPUs (Intel Xeon).", "Together these used 5.8 vCPU-minutes."]}}